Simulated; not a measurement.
{"formula": "Co25Ni4", "space_group": "I-43m", "property": "magnetocrystalline anisotropy and orbital moments", "method": {"name": "r²SCAN with spin–orbit coupling, by second variation with a local stand-in for r²SCAN's exchange–correlation kernel in the spins' response", "program": "dft", "known_error": "We haven't tested its orbital moments against measurements."}, "notes": ["Orbital moments are means over a site's atoms, within atomic spheres, in second variation, and positive where parallel to the atom's spin.", "The finest k-mesh has 125 points, with 173 empty bands and a smearing of 0.1 eV.", "An element's sites are numbered as they come in the structure.", "The remaining notes are on the crystal's structure and ground state.", "r²SCAN puts the magnetic metals Cr, Fe and Co too low in energy beside many of their compounds, so one that has been made can seem unstable, most of all where that element is among its competing phases.", "r²SCAN can give a metal moments that are too large, or that the real one lacks, and can choose the wrong order."], "structure": {"cell": {"a": 8.57}, "sites": [["Co", "2a", 0, 0, 0], ["Co", "24g", 0.0915, 0.0915, 0.2823], ["Co", "24g", 0.141, 0.141, 0.5399], ["Ni", "8c", 0.3228, 0.3228, 0.3228]], "relaxed_in": "r²SCAN", "starting_structure": "a calculated one from the Open Quantum Materials Database"}, "values": {"anisotropy_constant_MJ_per_m3": null, "spin_magnetisation_T": 1.78, "orbital_moments_μB": {"spins along a": {"Co1": 0.099, "Co2": 0.064, "Co3": 0.073, "Ni": 0.046}}}, "ground_state": {"method": "r²SCAN", "program": "dft", "energy_above_hull_meV_per_atom": 72, "magnetic_order": "ferromagnetic"}, "notes_on_the_results": {"notes": ["Spin–orbit coupling is added to the collinear state by second variation. In r²SCAN the spin moments within atomic spheres are Co1 2.06, Co2 1.93, Co3 1.97, Ni 0.71 μB.", "The crystal and its order are cubic, so to second order in the coupling no direction is favoured. The fourth-order constant that is left isn't calculated. In a metal it is usually some hundredths of a MJ/m³, but can be much more where an atom has a large orbital moment."]}, "run_times": {"this_property": ["r²SCAN single point with force-theorem magnetic anisotropy (29 atoms, 5×5×5 k-mesh, spin-polarised): 4.3 min on 16 vCPUs (Intel Xeon)."]}}